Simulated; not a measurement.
{"formula": "TmFeO3", "space_group": "P6_3cm", "property": "orbital make-up of the electronic states", "method": {"name": "r²SCAN+U (U = 2.5 eV on Fe), with Löwdin's projections of the states", "program": "our DFT code", "known_error": "In our tests on eleven compounds of Cr to Ni, VASP's U, which acts on other orbitals than our DFT code's, gave the d states 1 to 9 points more of the valence edge, in one made the lowest empty state another band's, and moved the d states' centre up by up to 0.4 eV and the anion's p down by up to 0.6 in the five where those were compared, while another choice of orbitals often changes a share by 10 to 60% of itself."}, "notes": ["Our DFT code projects the states on free atoms' orbitals, made orthogonal by Löwdin's method, and our own script averages over energy, so counts and shares are approximate.", "A shell's centre is the mean energy of the middle 80% of its filled states, over all its element's atoms, and its marks are the means around their 10% and 90% points. Its count includes its share of the bonds, so a formally empty shell has one too.", "What a shell has below the lowest energy that is counted, as in the 2s bands of N, O and F, is left out, so its count can be short.", "Energies are from the valence-band top, and states are counted down to −12 eV. A shell may have gaps between its marks, so its centre is a mean and needn't be a level. Weight in a distant band can pull a mark far out, and the centre too.", "The U lowers the filled states of the shell that it acts on and raises the empty ones, so these figures depend on its size.", "The shares of the highest filled and the lowest empty state are means over any states that are degenerate with them. Those within 0.3 eV can differ, since a flatter band nearby can outweigh that state.", "The rest of the states lies in shells that aren't named, such as most elements' outer s, or in no orbital, as between the atoms. Most metals' empty p shells aren't projected on, so their neighbours' counts and shares take in part of that weight.", "The d shell of Tm is wide enough to take in part of the neighbours' states, so its weight in the filled states can be too high.", "The remaining notes are on the crystal's structure and ground state.", "Tm is calculated as trivalent, with its 4f electrons held in the core, so their moment and levels are left out. Its PAW file is pslibrary's, regenerated with an added f projector that was set by agreement with VASP.", "Tm's empty 4f level may really lie below the conduction band, and narrow the gap.", "In our tests on oxides, the gap in r²SCAN with a U missed measured ones by 0.5 eV on average, and was about as often too wide as too narrow.", "r²SCAN+U can choose the wrong magnetic order, or give one to a crystal that really has none."], "caution": "The crystal's structure or ground state is in some doubt; see the notes after the results.", "structure": {"cell": {"a": 5.985, "c": 11.676}, "sites": [["Tm", "2a", 0, 0, 0], ["Tm", "4b", "1/3", "2/3", 0.0437], ["Fe", "6c", 0.3339, 0, 0.2756], ["O", "2a", 0, 0, 0.2999], ["O", "4b", "1/3", "2/3", 0.2552], ["O", "6c", 0.3049, 0, 0.1101], ["O", "6c", 0.3615, 0, 0.4398]], "relaxed_in": "r²SCAN+U (U = 2.5 eV on Fe)", "starting_structure": "a calculated one from the Materials Project"}, "values": {"filled_shells": {"Tm 5d": {"electrons_per_atom": 1.2, "centre_eV": -3.16, "lower_mark_eV": -5.1, "upper_mark_eV": -1.5}, "Fe 3d": {"electrons_per_atom": 5.7, "centre_eV": -5.89, "lower_mark_eV": -7.0, "upper_mark_eV": -2.1}, "O 2p": {"electrons_per_atom": 5.1, "centre_eV": -2.68, "lower_mark_eV": -5.1, "upper_mark_eV": -1.0}}, "shares_within_0.3_eV_of_the_valence_band_top_percent": {"O 2p": 71, "Fe 3d": 23, "Tm 5d": 2, "the rest": 4}, "shares_within_0.3_eV_of_the_conduction_band_bottom_percent": {"Fe 3d": 86, "O 2p": 10, "Tm 5d": 1, "the rest": 3}, "shares_of_the_highest_filled_state_percent": {"O 2p": 73, "Fe 3d": 23, "Tm 5d": 1, "the rest": 4}, "shares_of_the_lowest_empty_state_percent": {"Fe 3d": 88, "O 2p": 8, "Tm 5d": 1, "the rest": 3}}, "ground_state": {"method": "r²SCAN+U", "program": "our DFT code", "energy_above_hull_meV_per_atom": 5, "magnetic_order_without_4f_moments": "antiferromagnetic", "kind_of_order_is_decided_in_this_method": false}, "notes_on_the_results": {"notes": ["The remaining notes are on the crystal's structure and ground state.", "The crystal lies 5 meV per atom above another structure of this formula, a measured one (COD 2107088) in space group Pnma.", "The magnetic order is undecided, since the lowest states are too close to rank with confidence.", "In rougher runs, whose k-points may differ, another magnetic order lies only 0.1 meV per Fe above the one that is given, and has a gap in r²SCAN+U that is about 0.4 eV narrower.", "A non-collinear magnetic order, of which none was calculated, is likely to be lower.", "In its magnetic order, a distortion shifts atoms by up to 0.02 Å, which is averaged out in the structure that is given."]}, "run_times": {"this_property": ["Our DFT code, r²SCAN+U single point with density of states (60 atoms, 45 k-points, 300-point k-mesh for the density of states, spin-polarised): 10 min on 16 vCPUs (AMD EPYC)."]}}